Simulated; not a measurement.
{"formula": "C12H8BrClN2O4", "space_group": "P-1", "property": "relaxed structure and formation energy", "method": {"name": "r²SCAN+rVV10", "program": "dft", "known_error": "On molecular and organic crystals with hydrogen in our tests, none with a Hubbard U, it put 14 formation energies 0.1 eV per atom below their measured enthalpies, and made volumes 5% too small, on average. Its competing phases and elements may have used any of our builds. Put on one zero, their energies agreed within 0.13 meV per atom in nine of ten, but about one magnetic run in fifty ended in another state."}, "notes": ["The hull is built from a list of measured and predicted phases of these elements, in the same method. Most of those were relaxed by a learned potential and then loosely by DFT, which in a few left the potential's cell as it was.", "The formation energy leaves out zero-point energy, which matters with so much hydrogen.", "The cohesive energy is relative to free atoms, and not to free molecules.", "An organic compound can lie far above the hull and still keep, since its bonds change only over high barriers.", "The groups are judged by their atoms' distances, and leave out bonds to metals.", "A label such as C1 counts that element's sites, in the structure's order.", "The formation energy is relative to graphite, H₂ molecules, O₂ molecules, N₂ molecules, solid Br₂ and Cl₂ molecules.", "Our list of phases has no other structure of this formula, so none was compared.", "In a crystal of molecules, the gap in r²SCAN+rVV10 was typically 35 to 45% narrower than by G₀W₀ in our tests."], "structure": {"cell": {"a": 8.052, "b": 8.915, "c": 9.118, "alpha": 87.79, "beta": 76.64, "gamma": 81.17}, "sites": [["C", "2i", 0.0252, 0.1905, 0.0756], ["C", "2i", 0.0562, 0.7749, 0.042], ["C", "2i", 0.1094, 0.5895, 0.8023], ["C", "2i", 0.1703, 0.64, 0.0355], ["C", "2i", 0.1831, 0.0271, 0.4033], ["C", "2i", 0.1987, 0.5437, 0.9135], ["C", "2i", 0.2808, 0.9535, 0.5145], ["C", "2i", 0.2799, 0.0341, 0.6431], ["C", "2i", 0.3611, 0.9702, 0.7539], ["C", "2i", 0.369, 0.8044, 0.4973], ["C", "2i", 0.443, 0.8214, 0.7337], ["C", "2i", 0.4492, 0.7372, 0.6076], ["H", "2i", 0.033, 0.8507, 0.1369], ["H", "2i", 0.1142, 0.0867, 0.0792], ["H", "2i", 0.098, 0.2201, 0.3247], ["H", "2i", 0.2134, 0.1495, 0.655], ["H", "2i", 0.2356, 0.6086, 0.1257], ["H", "2i", 0.2856, 0.4374, 0.9057], ["H", "2i", 0.3634, 0.0334, 0.8522], ["H", "2i", 0.4817, 0.3772, 0.4054], ["O", "2i", 0.1195, 0.9551, 0.3255], ["O", "2i", 0.1702, 0.1768, 0.4008], ["O", "2i", 0.407, 0.3842, 0.1674], ["O", "2i", 0.4572, 0.1702, 0.0493], ["N", "2i", 0.0016, 0.7177, 0.8053], ["N", "2i", 0.4672, 0.2494, 0.1528], ["Br", "2i", 0.1361, 0.4631, 0.6334], ["Cl", "2i", 0.3939, 0.6995, 0.3365]], "relaxed_in": "r²SCAN+rVV10", "before_relaxation": {"source": "a measured one from the Crystallography Open Database", "space_group": "P-1", "cell": {"a": 8.258, "b": 9.094, "c": 9.138, "alpha": 88.09, "beta": 77.37, "gamma": 80.17}, "sites": [["C", "2i", 0.0145, 0.195, 0.0759], ["C", "2i", 0.0672, 0.7684, 0.0406], ["C", "2i", 0.1121, 0.5875, 0.8021], ["C", "2i", 0.1739, 0.6346, 0.0344], ["C", "2i", 0.1843, 0.0253, 0.4014], ["C", "2i", 0.1994, 0.5411, 0.9122], ["C", "2i", 0.2802, 0.9536, 0.5141], ["C", "2i", 0.281, 0.0329, 0.6419], ["C", "2i", 0.3612, 0.9708, 0.7524], ["C", "2i", 0.3685, 0.8072, 0.4975], ["C", "2i", 0.4429, 0.824, 0.732], ["C", "2i", 0.4491, 0.7415, 0.6079], ["H", "2i", 0.0499, 0.8345, 0.1229], ["H", "2i", 0.0894, 0.1026, 0.0711], ["H", "2i", 0.105, 0.216, 0.332], ["H", "2i", 0.2243, 0.1333, 0.6532], ["H", "2i", 0.2301, 0.606, 0.1138], ["H", "2i", 0.2742, 0.4485, 0.9045], ["H", "2i", 0.3605, 0.0263, 0.8389], ["H", "2i", 0.4928, 0.3585, 0.4027], ["O", "2i", 0.1228, 0.9571, 0.3246], ["O", "2i", 0.1697, 0.173, 0.4006], ["O", "2i", 0.4092, 0.3774, 0.1672], ["O", "2i", 0.4581, 0.1693, 0.051], ["N", "2i", 0.0071, 0.716, 0.8041], ["N", "2i", 0.4691, 0.2452, 0.1536], ["Br", "2i", 0.1358, 0.4654, 0.6334], ["Cl", "2i", 0.3907, 0.702, 0.3383]]}}, "values": {"formation_energy_eV_per_atom": -0.177, "energy_above_hull_meV_per_atom": 399, "cohesive_energy_eV_per_atom": 5.0, "band_gap_eV": 2.43, "gap_is_direct": false, "least_direct_gap_eV": 2.53, "density_g_per_cm3": 1.9, "volume_Å3_per_atom": 11.24, "magnetic_order": "none", "covalent_groups_of_non_metals_per_formula_unit": {"C5H4BrN": 1, "C7H4ClNO4": 1}, "dimensions_of_bonding": 0, "is_polar": false, "nearest_neighbours_Å": {"H–O": 1.03, "C–H": 1.08, "C–O": 1.22, "O–N": 1.22, "C–N": 1.32, "C–C": 1.38, "C–Cl": 1.73, "C–Br": 1.9}, "neighbours": {"C1": "1 H at 1.08 Å, 1 N at 1.34 Å and 1 C at 1.38 Å (N–C–C 122°)", "C2, C4, C6, C8, C9 and C12": "1 H at 1.08 Å and 2 C at 1.38 to 1.40 Å (C–C–C 117 to 122°)", "C3": "1 N at 1.32 Å, 1 C at 1.39 Å (N–C–C 124°) and 1 Br at 1.90 Å", "C5": "2 O at 1.22 and 1.32 Å (124° apart) and 1 C at 1.50 Å", "C7": "3 C (2 at 1.40 and 1 at 1.50 Å)", "C10": "2 C at 1.39 and 1.40 Å (121° apart) and 1 Cl at 1.73 Å", "C11": "2 C at 1.38 and 1.39 Å and 1 N at 1.47 Å", "H1, H2, H4, H5, H6, H7 and H8": "1 C at 1.08 Å", "H3": "1 O at 1.03 Å, facing 1 N at 1.61 Å (O–H···N 175°)", "O1": "1 C at 1.22 Å", "O2": "1 H at 1.03 Å and 1 C at 1.32 Å", "O3 and O4": "1 N at 1.22 Å", "N1": "2 C at 1.32 and 1.34 Å (118° apart)", "N2": "2 O at 1.22 Å (124° apart) and 1 C at 1.47 Å", "Br": "1 C at 1.90 Å", "Cl": "1 C at 1.73 Å"}, "lowest_mixture_of_other_formulas": [{"formula": "C", "share_of_atoms": 0.357}, {"formula": "CO2", "space_group": "Pa-3", "share_of_atoms": 0.214, "formation_energy_eV_per_atom": -1.384, "structure_is_from": "the Materials Project"}, {"formula": "NH4Br", "space_group": "P-43m", "share_of_atoms": 0.214, "formation_energy_eV_per_atom": -0.6, "structure_is_from": "the Materials Project"}, {"formula": "NH4Cl", "space_group": "P-43m", "share_of_atoms": 0.214, "formation_energy_eV_per_atom": -0.706, "structure_is_from": "the Materials Project"}], "energy_above_that_mixture_meV_per_atom": 399}, "measured": ["Measured at 173 K: a = 8.258 Å, b = 9.094 Å, c = 9.138 Å, α = 88.09°, β = 77.37° and γ = 80.17° (Lemmerer et al., CrystEngComm, 2015; COD 7219641). The relaxed volume is 4.6% smaller. In the measured cell, the relaxed fractional coordinates put every atom but H within 0.10 Å of its measured place, and every H within 0.26 Å. A measured place of H is often rough, above all where it was found with X-rays, which hardly see H and put it too near the atom that it is bonded to."], "notes_on_the_results": {"notes": ["DFT reaches this structure both by itself and after a learned potential has taken the relaxation's first steps. No distortion of lower symmetry was looked for, except any that an order of spins or orbitals brings, so the crystal may be unstable against one.", "The strongest bonds, judged by their lengths, form separate C₇H₄O₄NCl and C₅H₄NBr groups, and the shortest contact between those is H–N at 1.61 Å. Between atoms other than H it is O–N at 2.65 Å.", "No moments survive from a start with parallel spins.", "The band gap is indirect, from the zone-boundary point k = (0, 0, 0.5) to the zone-boundary point k = (0, 0.5, 0). The least direct gap lies at a point near k = (0.14, 0.21, −0.28). Here k is in the reciprocal axes of the conventional cell."]}, "run_times": {"relaxation_and_ground_state": ["The learned potential PET-MAD, first guess at the structure, which DFT may not use (56 atoms): 47 s on 4 vCPUs (AMD EPYC).", "r²SCAN+rVV10 single point, 2 runs (56 atoms, spin-polarised): 18 s (16 k-points) and 21 s (3×3×3 k-mesh) on 16 vCPUs (AMD EPYC).", "r²SCAN+rVV10 relaxation, 4 runs (56 atoms): from 14 s (3×3×3 k-mesh, 2 steps) to 55 s (16 k-points, 17 steps) on 16 vCPUs (AMD EPYC), summing to 1.9 min.", "r²SCAN+rVV10 single point with band energies, 2 runs (56 atoms, 3×3×3 k-mesh): 26 s (bands at 44 k-points) and 28 s (bands at 80 k-points) on 16 vCPUs (AMD EPYC).", "Together these used 58 vCPU-minutes."]}}